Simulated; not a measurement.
{"formula": "FeNiRh4Al2", "space_group": "P4/mmm", "property": "plasma frequency and Fermi velocity", "method": {"name": "r²SCAN", "program": "The DFT code and BoltzTraP2 26.3.1", "known_error": "In our tests on 28 metals, its plasma frequencies missed the measured ones by 13% in the median and were mostly too high, most of all in the magnets Fe and FeSn, at 1.7 and 2.6 times the measured."}, "notes": ["BoltzTraP2 interpolated the bands from 816 irreducible k-points. The sums over the Fermi surface are at 300 K, without spin–orbit coupling. The plasma frequency is Drude's, unscreened. All electrons are taken to have one mean free path λ, which isn't calculated. Correlations that make electrons heavier are left out.", "These are the figures of the magnetic order that is given, and can change much with that order.", "The remaining notes are on the crystal's structure and ground state.", "r²SCAN can give a metal moments that are too large, or that the real one lacks, and can choose the wrong order."], "caution": "The crystal's structure or ground state is in some doubt; see the notes after the results.", "values": {"plasma_frequency_eV": 4.24, "rms_fermi_velocity_1e5_m_per_s": 6.7, "resistivity_times_mean_free_path_1e-16_ohm_m2": 23.3, "lowest_plasma_frequency_eV": 4.03, "highest_plasma_frequency_eV": 4.34, "resistivity_times_mean_free_path_along_best_axis_1e-16_ohm_m2": 20.8, "resistivity_times_mean_free_path_along_worst_axis_1e-16_ohm_m2": 30.6, "spin_polarisation_of_current_percent": 82}, "structure": {"cell": {"a": 4.2, "c": 5.947}, "sites": [["Fe", "1a", 0, 0, 0], ["Ni", "1d", 0.5, 0.5, 0.5], ["Rh", "4i", 0, 0.5, 0.249], ["Al", "1b", 0, 0, 0.5], ["Al", "1c", 0.5, 0.5, 0]], "relaxed_in": "r²SCAN", "starting_structure": "a calculated one from the Open Quantum Materials Database"}, "ground_state": {"method": "r²SCAN", "program": "dft", "energy_above_hull_meV_per_atom": 0, "magnetic_order": "ferromagnetic"}, "notes_on_the_results": {"notes": ["The plasma frequency is 4.34 eV in the ab plane and 4.03 along c, with a root mean square of 4.24.", "The resistivity times λ is 20.8 × 10⁻¹⁶ Ω m² in the ab plane and 30.6 along c, with a harmonic mean of 23.3.", "The mean plasma frequency is 4.05 eV for the majority spin and 1.26 eV for the minority spin, which add in squares. In these sums the two spins have 0.07 and 0.13 states per eV and atom, with root-mean-square velocities of 10.6 and 2.50 × 10⁵ m/s. With one relaxation time, the current's spin polarisation is 82%, in favour of the majority spin.", "The remaining notes are on the crystal's structure and ground state.", "In its magnetic order, a distortion strains the crystal by up to 0.2%, which is averaged out in the structure that is given.", "The search for the ground state has two passes, and its times and messages cover both. That descent is used where it ends clearly lower. The competing phases had no such descent, so a magnetic one may have a lower state too, which would raise the crystal against it.", "The filling of the orbitals can lower the symmetry, and so split sites and k-points that would be equivalent. The space group, polarity and names of k-points here are those of the structure with any slight distortion averaged out. To within 0.01 Å, the relaxed atoms themselves have the space group Pmmm."]}, "run_times": {"this_property": ["r²SCAN single point with band energies, 6 runs (8 atoms, 810 k-points, spin-polarised): from 67 s (bands at 408 k-points) to 96 s (bands at 324 k-points) on 4 vCPUs (Intel Xeon), summing to 8.6 min.", "BoltzTraP2, band interpolation and Boltzmann transport, 3 runs (8 atoms, 13 bands): from 30 s (324 irreducible k-points) to 37 s (140 irreducible k-points) on 4 vCPUs, summing to 1.7 min.", "Together these used 41 vCPU-minutes."]}}